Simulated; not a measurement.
{"formula": "HfS2", "space_group": "R-3m", "property": "point defect", "of": {"defect": "interstitial H"}, "method": {"name": "HSE06 supercell at one k-point, with the atoms held where r²SCAN+rVV10 left them after a search in PBEsol, and corrected for its size", "program": "VASP 6.6.1, with our DFT code for the band gap and the permittivities, and pydefect 0.10.1 for the correction", "known_error": "Hydrogen's levels were 0.09 eV from measured ones on average in eight semiconductors."}, "notes": ["Charges from +1 to −1 were calculated, in a supercell of 48 atoms whose images lie 10.3 Å apart. There, at one mean-value k-point, away from Γ, VASP relaxed eleven defect structures with PBEsol, and then, with r²SCAN+rVV10, the best at each charge that the defect held. A relaxation stops, often at its first step in the second functional, once it is predicted to gain under 4 meV more in the first or 8 meV in the second, and that gain is counted. One that runs out of steps may have up to 50 meV left. The size correction (after Kumagai and Oba) uses a static permittivity of 5 to 36 by axis.", "VASP then ran HSE06 on three of the defect's structures and on the perfect cell, with the atoms held. Those are the states that were stable in r²SCAN or might become so, and the hybrid hasn't tested any other charge. The valence-band top is the perfect cell's highest level, moved by r²SCAN's step from its k-point to the true top, and the gap of 1.8 eV is HSE06's by our DFT code. These values leave out spin–orbit coupling, which hardly changes the ground state's gap.", "Only the nearest neighbours are listed, so longer bonds may be left out.", "The remaining notes are on the crystal's structure and ground state.", "The gap in r²SCAN+rVV10 is typically 20 to 30% too narrow, by our tests."], "caution": "Some of these results are doubtful; see the notes after them.", "structure": {"cell": {"a": 3.633, "c": 18.021}, "sites": [["Hf", "3a", 0, 0, 0], ["S", "6c", 0, 0, 0.2536]], "relaxed_in": "r²SCAN+rVV10", "starting_structure": "a calculated one from the Alexandria database"}, "values": {"host_band_gap_eV": 1.78, "stable_charges": [1, 0, -1], "transition_levels": [{"charges": "+1/0", "above_valence_band_eV": 1.76, "below_conduction_band_eV": 0.02, "kind": "shallow donor"}, {"charges": "0/-1", "above_valence_band_eV": 1.76, "below_conduction_band_eV": 0.02}]}, "ground_state": {"method": "r²SCAN+rVV10", "program": "our DFT code", "energy_above_hull_meV_per_atom": 7, "magnetic_order": "none"}, "notes_on_the_results": {"notes": ["As the Fermi level rises through the gap, the defect's charge goes from +1 to 0, then −1. (+1/0) is shallow: no deeper state of its electron was found, and a hydrogen-like model with a calculated band mass of 0.48 free-electron masses binds it by roughly 0.019 eV. (0/−1) lies 1.76 eV above the valence-band top and 0.02 eV below the conduction-band bottom.", "Counting from the valence-band top, the study from r²SCAN+rVV10's energies, in the same gap, has (+1/−1) at 1.70 eV.", "At a charge of +1, it has 1 S at 1.33 Å. At a charge of −1, it has 3 Hf at 2.02 Å and 4 S at 2.39 to 2.42 Å.", "A shallow level's depth isn't the hybrid's own, since the model takes its mass and permittivity from the study in r²SCAN. The level (0/−1) lies so near the conduction-band bottom that the charge −1 may not be stable.", "The remaining notes are on the crystal's structure and ground state.", "The crystal lies 7 meV per atom above another structure of this formula, in space group P-3m1."]}, "run_times": {"this_property": ["Our DFT code, r²SCAN single point, 2 runs (3 atoms): 3 s (196 k-points) and 4 s (500 k-points) on 4 vCPUs (AMD EPYC).", "Our DFT code, r²SCAN single point with band energies, 3 runs (3 atoms): from 5 s (196 k-points, bands at 16 k-points) to 6 s (196 k-points, bands at 99 k-points) on 4 vCPUs (AMD EPYC), summing to 16 s.", "Our DFT code, HSE06 single point with band energies (3 atoms, 256 k-points, bands at 3 k-points): 31 s on 16 vCPUs (AMD EPYC).", "Our DFT code, r²SCAN DFPT Γ-point phonons, permittivity and Born charges with their ground state (3 atoms, 242 k-points, further k-points of its own for the field's response): 21 s on 4 vCPUs (AMD EPYC).", "pydefect, finite-size charge corrections, 13 runs: 2 to 4 s each on 4 vCPUs, summing to 33 s.", "Its runs, timed or not, include those on the perfect crystal, and the semilocal search for the defect's structures."]}}